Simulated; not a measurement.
{"series": "Binding of Cl⁻, to give M(III) with 2 × chloride, at a net charge of +1", "what_changes": "the element M", "about": "These values are gathered from the members' own records, and the series may have further members that aren't given here. A pair of members is compared in the methods that have both. The methods disagree on it if two put it in opposite orders, each by more than any stated margin, and it's otherwise too close to tell if one is within that margin. Signs are counted likewise. A percentage is null where the mean size is within the margin. Agreement between methods doesn't show that they're right.", "quantities": [{"quantity": "log₁₀ K of binding, with 12 outer waters", "methods_and_checks": ["Single points in def2-TZVPD and SMD water, with any CCSD(T) in a local approximation (DLPNO) and near its basis limit, on B3LYP-D4's structures and vibrations of the lowest forms that a learned potential proposed, at 25 °C. Any CCSD(T) has ωB97M-V's outer waters. All methods share their arrangements, which scatter by about 6 kJ/mol a solute, so small differences between members may be chance. Against 553 binding constants that were measured, or follow from measured constants, ωB97M-V's values with 12 outer waters were 2.5 powers of ten off on average (50% of their mean size), with a mean error of +1.8. The other methods' average misses were: PBE0-D3(BJ) 3.3, r²SCAN-D4 2.9, CCSD(T) 2.5 (on 131). Between like-charged cases that differ only in the ion or the ligand, the 2741 changes were off by 67% of their measured mean size, and 92% of the 1754 of a power of ten or more had the right sign. Within one oxidation state, the 2708 changes were off by 67% of their measured mean size, and 92% of the 1736 of a power of ten or more had the right sign. The check of ωB97M-V, whose marks were 2 powers of ten, 50% and 85%, was missed."], "members": [{"member": "Al", "note": "[AlCl(H₂O)₅]²⁺ + Cl⁻ ⇌ [AlCl₂(H₂O)₄]⁺ + H₂O. Its record lists a doubt.", "ωB97M-V": -5.9, "PBE0-D3(BJ)": -5.9, "r²SCAN-D4": -6.5, "CCSD(T)": -4.8}, {"member": "Sc", "note": "[ScCl(H₂O)₅]²⁺ + Cl⁻ ⇌ [ScCl₂(H₂O)₅]⁺.", "ωB97M-V": -0.4, "PBE0-D3(BJ)": -2.4, "r²SCAN-D4": -1.3, "CCSD(T)": 0.5}, {"member": "Ti", "note": "[TiCl(H₂O)₅]²⁺ + Cl⁻ ⇌ [TiCl₂(H₂O)₄]⁺ + H₂O.", "ωB97M-V": -1.5, "PBE0-D3(BJ)": -0.1, "r²SCAN-D4": -0.2}, {"member": "V", "note": "[VCl(H₂O)₅]²⁺ + Cl⁻ ⇌ [VCl₂(H₂O)₄]⁺ + H₂O.", "ωB97M-V": -1.5, "PBE0-D3(BJ)": -2.2, "r²SCAN-D4": -1.5}, {"member": "Cr", "note": "[CrCl(H₂O)₅]²⁺ + Cl⁻ ⇌ [CrCl₂(H₂O)₄]⁺ + H₂O.", "ωB97M-V": -0.7, "PBE0-D3(BJ)": -0.9, "r²SCAN-D4": -1.3}, {"member": "Mn", "note": "[MnCl(H₂O)₅]²⁺ + Cl⁻ ⇌ [MnCl₂(H₂O)₄]⁺ + H₂O.", "ωB97M-V": -1.2, "PBE0-D3(BJ)": -1.4, "r²SCAN-D4": -1.6}, {"member": "Fe", "note": "[FeCl(H₂O)₅]²⁺ + Cl⁻ ⇌ [FeCl₂(H₂O)₄]⁺ + H₂O.", "ωB97M-V": -2.7, "PBE0-D3(BJ)": -2.3, "r²SCAN-D4": -1.8}, {"member": "Co", "note": "[CoCl(H₂O)₅]²⁺ + Cl⁻ ⇌ [CoCl₂(H₂O)₄]⁺ + H₂O. Its record lists a doubt.", "ωB97M-V": -0.6, "PBE0-D3(BJ)": -0.4, "r²SCAN-D4": -0.6, "CCSD(T)": 0.1}, {"member": "Ga", "note": "[GaCl(H₂O)₅]²⁺ + Cl⁻ ⇌ [GaCl₂(H₂O)₄]⁺ + H₂O.", "ωB97M-V": 0.3, "PBE0-D3(BJ)": -0.3, "r²SCAN-D4": -0.6, "CCSD(T)": 1.3}, {"member": "Y", "note": "[YCl(H₂O)₇]²⁺ + Cl⁻ ⇌ [YCl₂(H₂O)₆]⁺ + H₂O. Its record lists a doubt.", "ωB97M-V": -3.7, "PBE0-D3(BJ)": -3.7, "r²SCAN-D4": -4.1, "CCSD(T)": -2.5}, {"member": "Mo", "note": "[MoCl(H₂O)₅]²⁺ + Cl⁻ ⇌ [MoCl₂(H₂O)₄]⁺ + H₂O.", "ωB97M-V": 0.4, "PBE0-D3(BJ)": 1.1, "r²SCAN-D4": 0.6}, {"member": "Rh", "note": "[RhCl(H₂O)₅]²⁺ + Cl⁻ ⇌ [RhCl₂(H₂O)₄]⁺ + H₂O.", "ωB97M-V": 1.9, "PBE0-D3(BJ)": 1.7, "r²SCAN-D4": 1.5, "CCSD(T)": 4.2}, {"member": "In", "note": "[InCl(H₂O)₅]²⁺ + Cl⁻ ⇌ [InCl₂(H₂O)₄]⁺ + H₂O.", "ωB97M-V": 5.0, "PBE0-D3(BJ)": 5.4, "r²SCAN-D4": 4.8, "CCSD(T)": 6.3}, {"member": "La", "note": "[LaCl(H₂O)₇]²⁺ + Cl⁻ ⇌ [LaCl₂(H₂O)₇]⁺. Its record lists a doubt.", "ωB97M-V": -4.0, "PBE0-D3(BJ)": -4.8, "r²SCAN-D4": -3.9}, {"member": "Ir", "note": "[IrCl(H₂O)₅]²⁺ + Cl⁻ ⇌ [IrCl₂(H₂O)₄]⁺ + H₂O. Its record lists a doubt.", "ωB97M-V": 0.3, "PBE0-D3(BJ)": 0.8, "r²SCAN-D4": 0.6, "CCSD(T)": 2.1}, {"member": "Au", "note": "[AuCl(H₂O)₃]²⁺ + Cl⁻ ⇌ [AuCl₂(H₂O)₂]⁺ + H₂O.", "ωB97M-V": 7.8, "PBE0-D3(BJ)": 6.4, "r²SCAN-D4": 5.6, "CCSD(T)": 10.1}, {"member": "Bi", "note": "[BiCl(H₂O)₇]²⁺ + Cl⁻ ⇌ [BiCl₂(H₂O)₆]⁺ + H₂O.", "ωB97M-V": 0.0, "PBE0-D3(BJ)": -0.4, "r²SCAN-D4": -0.6, "CCSD(T)": 2.2}], "agreement": {"margin": 0.5, "all methods": {"on_each_member's_sign": {"agree": 10, "disagree": 2, "too_close_to_tell": 5}, "on_each_pair's_order": {"agree": 106, "disagree": 3, "too_close_to_tell": 27}}, "PBE0-D3(BJ) against ωB97M-V": {"on_each_member's_sign": {"agree": 10, "disagree": 0, "too_close_to_tell": 7}, "on_each_pair's_order": {"agree": 109, "disagree": 3, "too_close_to_tell": 24}, "mean_difference": -0.171, "mean_absolute_difference_as_percent_of_the_mean_size": 26.6, "mean_absolute_difference_in_changes_between_members_as_percent_of_their_mean_size": 26.0}, "r²SCAN-D4 against ωB97M-V": {"on_each_member's_sign": {"agree": 11, "disagree": 0, "too_close_to_tell": 6}, "on_each_pair's_order": {"agree": 107, "disagree": 2, "too_close_to_tell": 27}, "mean_difference": -0.259, "mean_absolute_difference_as_percent_of_the_mean_size": 26.4, "mean_absolute_difference_in_changes_between_members_as_percent_of_their_mean_size": 24.2}, "CCSD(T) against ωB97M-V": {"on_each_member's_sign": {"agree": 5, "disagree": 0, "too_close_to_tell": 5}, "on_each_pair's_order": {"agree": 40, "disagree": 0, "too_close_to_tell": 5}, "mean_difference": 1.48, "mean_absolute_difference_as_percent_of_the_mean_size": 57.1, "mean_absolute_difference_in_changes_between_members_as_percent_of_their_mean_size": 16.3}}}, {"quantity": "log₁₀ K of binding, with no outer waters", "methods_and_checks": ["Single points in def2-TZVPD and SMD water, with any CCSD(T) in a local approximation (DLPNO) and near its basis limit, on B3LYP-D4's structures and vibrations of the lowest forms that a learned potential proposed, at 25 °C. Each species' form was chosen by ωB97M-V, allowing for outer waters, and so needn't be its lowest without them, or in another method. Against 553 binding constants that were measured, or follow from measured constants, ωB97M-V's values with no outer waters were 9.3 powers of ten off on average (185% of their mean size), with a mean error of +9.3. The other methods' average misses were: PBE0-D3(BJ) 10.0, r²SCAN-D4 10.1, LC-ωPBE-D3(BJ) 10.4, CCSD(T) 9.1 (on 188). Between like-charged cases that differ only in the ion or the ligand, the 2741 changes were off by 121% of their measured mean size, and 93% of the 1754 of a power of ten or more had the right sign. Within one oxidation state, the 2708 changes were off by 120% of their measured mean size, and 93% of the 1736 of a power of ten or more had the right sign. The check of ωB97M-V, whose marks were 2 powers of ten, 50% and 85%, was missed."], "members": [{"member": "Al", "note": "[AlCl(H₂O)₅]²⁺ + Cl⁻ ⇌ [AlCl₂(H₂O)₄]⁺ + H₂O. Its record lists a doubt.", "ωB97M-V": 6.0, "PBE0-D3(BJ)": 6.7, "r²SCAN-D4": 6.1, "LC-ωPBE-D3(BJ)": 7.1, "CCSD(T)": 7.1}, {"member": "Sc", "note": "[ScCl(H₂O)₅]²⁺ + Cl⁻ ⇌ [ScCl₂(H₂O)₅]⁺.", "ωB97M-V": 5.1, "PBE0-D3(BJ)": 4.9, "r²SCAN-D4": 6.4, "LC-ωPBE-D3(BJ)": 4.4, "CCSD(T)": 6.0}, {"member": "Ti", "note": "[TiCl(H₂O)₅]²⁺ + Cl⁻ ⇌ [TiCl₂(H₂O)₄]⁺ + H₂O.", "ωB97M-V": 7.0, "PBE0-D3(BJ)": 7.7, "r²SCAN-D4": 7.9, "LC-ωPBE-D3(BJ)": 7.5}, {"member": "V", "note": "[VCl(H₂O)₅]²⁺ + Cl⁻ ⇌ [VCl₂(H₂O)₄]⁺ + H₂O.", "ωB97M-V": 7.9, "PBE0-D3(BJ)": 8.7, "r²SCAN-D4": 8.7, "LC-ωPBE-D3(BJ)": 8.4}, {"member": "Cr", "note": "[CrCl(H₂O)₅]²⁺ + Cl⁻ ⇌ [CrCl₂(H₂O)₄]⁺ + H₂O.", "ωB97M-V": 10.1, "PBE0-D3(BJ)": 11.0, "r²SCAN-D4": 11.2, "LC-ωPBE-D3(BJ)": 10.8}, {"member": "Mn", "note": "[MnCl(H₂O)₅]²⁺ + Cl⁻ ⇌ [MnCl₂(H₂O)₄]⁺ + H₂O.", "ωB97M-V": 12.4, "PBE0-D3(BJ)": 13.5, "r²SCAN-D4": 13.9, "LC-ωPBE-D3(BJ)": 13.0}, {"member": "Fe", "note": "[FeCl(H₂O)₅]²⁺ + Cl⁻ ⇌ [FeCl₂(H₂O)₄]⁺ + H₂O.", "ωB97M-V": 11.2, "PBE0-D3(BJ)": 12.3, "r²SCAN-D4": 12.9, "LC-ωPBE-D3(BJ)": 12.1}, {"member": "Co", "note": "[CoCl(H₂O)₅]²⁺ + Cl⁻ ⇌ [CoCl₂(H₂O)₄]⁺ + H₂O. For [CoCl₂(H₂O)₄]⁺: Its closed shell is unstable: letting the spins polarise lowers PBE0's energy by 0.01 eV in a small basis, but the energies are the closed shell's. Its record lists a doubt.", "ωB97M-V": 10.0, "PBE0-D3(BJ)": 11.0, "r²SCAN-D4": 11.1, "LC-ωPBE-D3(BJ)": 10.8, "CCSD(T)": 10.7}, {"member": "Ga", "note": "[GaCl(H₂O)₅]²⁺ + Cl⁻ ⇌ [GaCl₂(H₂O)₄]⁺ + H₂O.", "ωB97M-V": 11.2, "PBE0-D3(BJ)": 12.0, "r²SCAN-D4": 11.6, "LC-ωPBE-D3(BJ)": 11.9, "CCSD(T)": 12.3}, {"member": "Y", "note": "[YCl(H₂O)₇]²⁺ + Cl⁻ ⇌ [YCl₂(H₂O)₆]⁺ + H₂O. Its record lists a doubt.", "ωB97M-V": 5.1, "PBE0-D3(BJ)": 5.6, "r²SCAN-D4": 5.6, "LC-ωPBE-D3(BJ)": 5.5, "CCSD(T)": 6.2}, {"member": "Mo", "note": "[MoCl(H₂O)₅]²⁺ + Cl⁻ ⇌ [MoCl₂(H₂O)₄]⁺ + H₂O.", "ωB97M-V": 11.3, "PBE0-D3(BJ)": 12.1, "r²SCAN-D4": 12.2, "LC-ωPBE-D3(BJ)": 11.6}, {"member": "Rh", "note": "[RhCl(H₂O)₅]²⁺ + Cl⁻ ⇌ [RhCl₂(H₂O)₄]⁺ + H₂O.", "ωB97M-V": 13.4, "PBE0-D3(BJ)": 14.6, "r²SCAN-D4": 14.7, "LC-ωPBE-D3(BJ)": 13.9, "CCSD(T)": 15.8}, {"member": "In", "note": "[InCl(H₂O)₅]²⁺ + Cl⁻ ⇌ [InCl₂(H₂O)₄]⁺ + H₂O.", "ωB97M-V": 12.2, "PBE0-D3(BJ)": 13.0, "r²SCAN-D4": 12.8, "LC-ωPBE-D3(BJ)": 12.7, "CCSD(T)": 13.6}, {"member": "La", "note": "[LaCl(H₂O)₇]²⁺ + Cl⁻ ⇌ [LaCl₂(H₂O)₇]⁺. Its record lists a doubt.", "ωB97M-V": 4.1, "PBE0-D3(BJ)": 4.2, "r²SCAN-D4": 5.1, "LC-ωPBE-D3(BJ)": 3.5}, {"member": "Ce", "note": "[CeCl(H₂O)₇]²⁺ + Cl⁻ ⇌ [CeCl₂(H₂O)₇]⁺.", "ωB97M-V": 4.1, "PBE0-D3(BJ)": 4.0, "r²SCAN-D4": 4.8, "LC-ωPBE-D3(BJ)": 3.3}, {"member": "Ir", "note": "[IrCl(H₂O)₅]²⁺ + Cl⁻ ⇌ [IrCl₂(H₂O)₄]⁺ + H₂O. Its record lists a doubt.", "ωB97M-V": 11.9, "PBE0-D3(BJ)": 13.0, "r²SCAN-D4": 13.1, "LC-ωPBE-D3(BJ)": 12.2, "CCSD(T)": 13.7}, {"member": "Au", "note": "[AuCl(H₂O)₃]²⁺ + Cl⁻ ⇌ [AuCl₂(H₂O)₂]⁺ + H₂O.", "ωB97M-V": 25.4, "PBE0-D3(BJ)": 26.5, "r²SCAN-D4": 26.1, "LC-ωPBE-D3(BJ)": 25.5, "CCSD(T)": 27.7}, {"member": "Bi", "note": "[BiCl(H₂O)₇]²⁺ + Cl⁻ ⇌ [BiCl₂(H₂O)₆]⁺ + H₂O.", "ωB97M-V": 8.8, "PBE0-D3(BJ)": 9.7, "r²SCAN-D4": 9.5, "LC-ωPBE-D3(BJ)": 9.1, "CCSD(T)": 10.9}], "agreement": {"margin": 0.5, "all methods": {"on_each_member's_sign": {"agree": 18, "disagree": 0}, "on_each_pair's_order": {"agree": 134, "disagree": 1, "too_close_to_tell": 18}}, "PBE0-D3(BJ) against ωB97M-V": {"on_each_member's_sign": {"agree": 18, "disagree": 0}, "on_each_pair's_order": {"agree": 144, "disagree": 0, "too_close_to_tell": 9}, "mean_difference": 0.739, "mean_absolute_difference_as_percent_of_the_mean_size": 7.8, "mean_absolute_difference_in_changes_between_members_as_percent_of_their_mean_size": 8.7}, "r²SCAN-D4 against ωB97M-V": {"on_each_member's_sign": {"agree": 18, "disagree": 0}, "on_each_pair's_order": {"agree": 137, "disagree": 0, "too_close_to_tell": 16}, "mean_difference": 0.917, "mean_absolute_difference_as_percent_of_the_mean_size": 9.3, "mean_absolute_difference_in_changes_between_members_as_percent_of_their_mean_size": 9.2}, "LC-ωPBE-D3(BJ) against ωB97M-V": {"on_each_member's_sign": {"agree": 18, "disagree": 0}, "on_each_pair's_order": {"agree": 141, "disagree": 0, "too_close_to_tell": 12}, "mean_difference": 0.339, "mean_absolute_difference_as_percent_of_the_mean_size": 5.8, "mean_absolute_difference_in_changes_between_members_as_percent_of_their_mean_size": 11.3}, "CCSD(T) against ωB97M-V": {"on_each_member's_sign": {"agree": 10, "disagree": 0}, "on_each_pair's_order": {"agree": 42, "disagree": 0, "too_close_to_tell": 3}, "mean_difference": 1.49, "mean_absolute_difference_as_percent_of_the_mean_size": 13.7, "mean_absolute_difference_in_changes_between_members_as_percent_of_their_mean_size": 11.5}}}, {"quantity": "the product's shortest bond from the centre to that ligand, in Å", "methods_and_checks": ["B3LYP-D4 in C-PCM water, with no outer waters. Each species' form was chosen by ωB97M-V, allowing for outer waters, and so needn't be its lowest without them, or in another method."], "members": [{"member": "Al", "note": "In [AlCl₂(H₂O)₄]⁺.", "B3LYP-D4": 2.255}, {"member": "Sc", "note": "In [ScCl₂(H₂O)₅]⁺.", "B3LYP-D4": 2.413}, {"member": "Ti", "note": "In [TiCl₂(H₂O)₄]⁺.", "B3LYP-D4": 2.312}, {"member": "V", "note": "In [VCl₂(H₂O)₄]⁺.", "B3LYP-D4": 2.338}, {"member": "Cr", "note": "In [CrCl₂(H₂O)₄]⁺.", "B3LYP-D4": 2.305}, {"member": "Mn", "note": "In [MnCl₂(H₂O)₄]⁺.", "B3LYP-D4": 2.24}, {"member": "Fe", "note": "In [FeCl₂(H₂O)₄]⁺.", "B3LYP-D4": 2.259}, {"member": "Co", "note": "In [CoCl₂(H₂O)₄]⁺. For [CoCl₂(H₂O)₄]⁺: Its closed shell is unstable: letting the spins polarise lowers PBE0's energy by 0.01 eV in a small basis, but the energies are the closed shell's.", "B3LYP-D4": 2.251}, {"member": "Ga", "note": "In [GaCl₂(H₂O)₄]⁺.", "B3LYP-D4": 2.271}, {"member": "Y", "note": "In [YCl₂(H₂O)₆]⁺.", "B3LYP-D4": 2.702}, {"member": "Mo", "note": "In [MoCl₂(H₂O)₄]⁺.", "B3LYP-D4": 2.419}, {"member": "Rh", "note": "In [RhCl₂(H₂O)₄]⁺.", "B3LYP-D4": 2.315}, {"member": "In", "note": "In [InCl₂(H₂O)₄]⁺.", "B3LYP-D4": 2.428}, {"member": "La", "note": "In [LaCl₂(H₂O)₇]⁺.", "B3LYP-D4": 2.951}, {"member": "Ce", "note": "In [CeCl₂(H₂O)₇]⁺.", "B3LYP-D4": 2.917}, {"member": "Ir", "note": "In [IrCl₂(H₂O)₄]⁺.", "B3LYP-D4": 2.376}, {"member": "Au", "note": "In [AuCl₂(H₂O)₂]⁺.", "B3LYP-D4": 2.269}, {"member": "Bi", "note": "In [BiCl₂(H₂O)₆]⁺.", "B3LYP-D4": 2.639}]}]}